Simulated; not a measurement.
{"formula": "Ca4InSnN2", "space_group": "Amm2", "property": "optical response and colour of a metal", "method": {"name": "r²SCAN", "program": "dft", "known_error": "In our tests on 21 metals, its reflectance near 633 nm missed the measured one by 4 percentage points in the median, but by 19 to 28 in copper, TiN and AuAl₂, and in an earlier test by 38 in VN."}, "notes": ["The spectrum is that of independent particles, without local fields or spin–orbit coupling. The free electrons' damping isn't calculated, but taken as 0.1 eV. The transitions between bands are smeared by 0.1 eV, and their lifetimes, which would smooth peaks and dips, are left out.", "A reflectance is a flat surface's at normal incidence, and the colour is that of its mirror reflection in daylight. They and ε are means over polarisations. The film is free-standing and has that mean ε, and the sunlight is AM1.5G. The sphere is far smaller than the wavelength, and a value for a range is a mean over photon energy.", "The lowest plasmon is taken as the first energy at which ε₁ rises through zero with an ε₂ under 2, or under 5 if that zero is sharp. The strongest peak of energy loss can lie far higher. Over 8 eV ε₁ often grazes zero, so the plasmon can be many eV wide, and another zero could have counted. Its energy hasn't been tested against measurement."], "values": {"unscreened_plasma_energy_of_free_electrons_eV": 3.29, "least_unscreened_plasma_energy_over_polarisations_eV": 0.29, "polarisation_of_plasmon_and_onset": "along b", "lowest_plasmon_eV": 11.5, "interband_onset_eV": null, "reflectance_percent": {"450 nm": 40, "550 nm": 48, "633 nm": 50, "650 nm": 49}, "permittivity_at_633_nm": {"ε1": 8.9, "ε2": 6.8}, "interband_ε2": {"0.5 eV": 28, "0.75 eV": 11, "1 eV": 7.3, "1.25 eV": 6.9, "1.5 eV": 5.5, "2 eV": 7.7, "3 eV": 11, "5 eV": 4.8}, "colour_CIELAB": {"L*": 74, "a*": 1, "b*": 8, "C*": 9}, "sunlight_absorbed_by_an_opaque_piece_percent": 51, "daylight_through_a_10_nm_film_percent": 40, "width_of_hyperbolic_range_eV": 1.73, "absorption_of_a_small_sphere_in_water_um2_per_um3": {"400 to 700 nm": 22, "700 to 1350 nm": 3.9}, "mean_interband_ε2_from_800_to_2500_nm": 10}, "structure": {"cell": {"a": 4.929, "b": 3.512, "c": 20.083}, "sites": [["Ca", "2a", 0, 0, 0], ["Ca", "2a", 0, 0, 0.161], ["Ca", "2b", 0.5, 0, 0.4016], ["Ca", "2b", 0.5, 0, 0.5625], ["In", "2a", 0, 0, 0.8234], ["Sn", "2b", 0.5, 0, 0.7413], ["N", "2a", 0, 0, 0.5822], ["N", "2b", 0.5, 0, 0.98]], "relaxed_in": "r²SCAN", "starting_structure": "a calculated one from the Open Quantum Materials Database"}, "ground_state": {"method": "r²SCAN", "program": "dft", "energy_above_hull_meV_per_atom": 11, "magnetic_order": "none"}, "notes_on_the_results": {"notes": ["The free electrons' plasma energy is 3.29 eV (2.1 along a, 5.3 along b and 0.3 along c). The plasmon is given for light polarised along b, where the crystal conducts best. That polarisation's ε₁ first rises through zero at 2.70 eV, but with an ε₂ of 3.0 that is too damped to count as a plasmon. With such a loss a zero counts only if its width is under a fifth of its energy, and this one's width is 1.32 eV. The lowest zero that is sharp, or has little loss, is the plasmon at 11.50 eV. By axis, the lowest plasmons are: 7.12 eV (a zero at 0.51 eV is too damped) along a, none under 8 eV (a zero at 2.70 eV is too damped) along b and none under 8 eV (a zero at 7.15 eV is too damped) along c.", "Up to 8 eV, the mean ε₂ of the transitions between bands has local peaks of 28 at 0.5 eV and 12 at 2.8 eV. For light polarised along b, the ε₂ of the transitions between bands is already over 1 at 0.3 eV, the lowest energy that is looked at, so no onset is given. A clear window, in which it stays under 1 just above the plasmon, is looked for only where the plasmon lies under 5 eV.", "At 633 nm, by axis, ε is 22 + 14i along a, −6.3 + 3.3i along b and 11 + 3.6i along c. Depending on the polarisation, it reflects 47% along a, 73% along b and 30% along c, a contrast of 43 points.", "Between 0.5 and 5 eV, a small sphere of it in water absorbs with its most prominent peak at 2.21 eV, where its cross-section for each volume is 37 μm² per μm³ and ε is −3.3 + 2.4i for the polarisation that absorbs most. By 5 eV that cross-section has risen further, to 103. The sphere's plasmon needs ε₁ near −3.5 and a small ε₂.", "From 0.56 eV to 2.29 eV the crystal is hyperbolic: ε₁ is negative for one polarisation and positive for another, and in both larger in size than ε₂. The loss matters least at 1.04 eV, where ε is 15 + 5.4i along a, −34 + 13i along b and 15 + 7.2i along c. Its lower end is set by the negative ε₁, and just beyond it ε is −91 + 92i along b. Its upper end is set by the negative ε₁, and just beyond it ε is −2.3 + 2.3i along b."]}, "run_times": {"this_property": ["r²SCAN single point with independent-particle optics (8 atoms, 384 k-points, 70 empty bands): 41 min on 4 vCPUs (AMD EPYC)."]}}